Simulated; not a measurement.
{"formula": "CeNiBeP2", "space_group": "I-4m2", "property": "band gap", "method": {"name": "HSE06, without phonons or spin–orbit coupling", "program": "dft", "known_error": "In our tests HSE06 closed several narrow gaps, of up to 0.3 eV, and an optical one of 0.75 eV. A zero can also be false where the real crystal has a lower symmetry."}, "notes": ["The remaining notes are on the crystal's structure and ground state.", "r²SCAN leaves the 4f electron of trivalent Ce at the Fermi level, which can make an insulator a metal. A partly filled 4f shell has several states in r²SCAN, and a calculation can end in one that is up to 0.1 eV per atom above the lowest.", "r²SCAN can give a metal moments that are too large, or that the real one lacks, and can choose the wrong order."], "caution": "Some of these results are doubtful; see the notes after them.", "values": {"band_gap_eV": 0.0, "sizes_of_the_largest_moments_within_atomic_spheres_μB": {"Ce": 0.98}}, "structure": {"cell": {"a": 3.675, "c": 11.331}, "sites": [["Ce", "2a", 0, 0, 0], ["Ni", "2c", 0, 0.5, 0.25], ["Be", "2d", 0, 0.5, 0.75], ["P", "4e", 0, 0, 0.3625]], "relaxed_in": "r²SCAN", "starting_structure": "a calculated one from the Alexandria database"}, "ground_state": {"method": "r²SCAN", "program": "dft", "energy_above_hull_meV_per_atom": 40, "band_gap_eV": 0.0, "magnetic_order": "antiferromagnetic"}, "notes_on_the_results": {"notes": ["HSE06's state is the lower of two that were found with the d or f orbitals filled differently, by 30 meV per atom."]}, "run_times": {"this_property": ["HSE06 single point with band energies, 2 runs (10 atoms, 108 k-points, bands at 14 k-points, spin-polarised): 15 to 71 min each on 16 vCPUs (Intel Xeon).", "PBEsol+U single point, 3 runs (10 atoms, 20 k-points, spin-polarised): 8 to 22 s each on 4 vCPUs (AMD EPYC), summing to 39 s.", "PBEsol+U search for the lowest filling of the orbitals (10 atoms, 20 k-points, spin-polarised, light settings): 19 s on 4 vCPUs (AMD EPYC).", "Together these used 23 vCPU-hours."]}}